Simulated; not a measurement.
{"formula": "Pb4SBr6", "space_group": "Cm", "property": "orbital make-up of the electronic states", "method": {"name": "r²SCAN+rVV10, with Löwdin's projections of the states", "program": "our DFT code", "known_error": "In our tests on 61 crystals, our DFT code and VASP agreed within 0.05 eV on a centre and 1 point on a share nine times in ten, but another choice of orbitals often changes a share by 10 to 60% of itself, and typically moves a centre by 0.1 eV, or by 0.3 for an early metal's d and 0.7 for a metal's p."}, "notes": ["Our DFT code projects the states on free atoms' orbitals, made orthogonal by Löwdin's method, and our own script averages over energy, so counts and shares are approximate.", "A shell's centre is the mean energy of the middle 80% of its filled states, over all its element's atoms, and its marks are the means around their 10% and 90% points. Its count includes its share of the bonds, so a formally empty shell has one too.", "Energies are from the valence-band top, and states are counted down to −17 eV. A shell may have gaps between its marks, so its centre is a mean and needn't be a level. Weight in a distant band can pull a mark far out, and the centre too.", "The shares of the highest filled and the lowest empty state are means over any states that are degenerate with them. Those within 0.3 eV can differ, since a flatter band nearby can outweigh that state.", "The rest of the states lies in shells that aren't named, such as most elements' outer s, or in no orbital, as between the atoms.", "These states are calculated without spin–orbit coupling, which would split Br 4p and Pb 6p.", "The remaining notes are on the crystal's structure and ground state.", "Without spin–orbit coupling, the gap in r²SCAN+rVV10 of a halide of Tl or Pb is typically about 10% too narrow.", "With spin–orbit coupling a gap in r²SCAN+rVV10 is usually too narrow, so it needn't be nearer the real one than the gap without."], "values": {"filled_shells": {"Pb 6s": {"electrons_per_atom": 2.0, "centre_eV": -6.69, "lower_mark_eV": -8.3, "upper_mark_eV": -1.2}, "Pb 6p": {"electrons_per_atom": 1.4, "centre_eV": null, "lower_mark_eV": null, "upper_mark_eV": -0.9}, "S 3p": {"electrons_per_atom": 4.7, "centre_eV": -1.04, "lower_mark_eV": -4.5, "upper_mark_eV": -0.2}, "Br 4p": {"electrons_per_atom": 5.4, "centre_eV": -2.02, "lower_mark_eV": -3.8, "upper_mark_eV": -0.8}}, "shares_within_0.3_eV_of_the_valence_band_top_percent": {"S 3p": 56, "Br 4p": 25, "Pb 6p": 9, "Pb 6s": 8, "the rest": 1}, "shares_within_0.3_eV_of_the_conduction_band_bottom_percent": {"Pb 6p": 80, "Br 4p": 6, "S 3p": 1, "Pb 6s": 1, "the rest": 13}, "shares_of_the_highest_filled_state_percent": {"S 3p": 47, "Br 4p": 31, "Pb 6s": 11, "Pb 6p": 9, "the rest": 2}, "shares_of_the_lowest_empty_state_percent": {"Pb 6p": 82, "Br 4p": 2, "the rest": 14}}, "structure": {"cell": {"a": 18.434, "b": 4.261, "c": 9.864, "beta": 119.98}, "sites": [["Pb", "2a", 0, 0, 0], ["Pb", "2a", 0.2341, 0, 0.5124], ["Pb", "2a", 0.4965, 0, 0.5158], ["Pb", "2a", 0.7419, 0, 0.9588], ["S", "2a", 0.7134, 0, 0.6636], ["Br", "2a", 0.0445, 0, 0.3503], ["Br", "2a", 0.098, 0, 0.8077], ["Br", "2a", 0.3737, 0, 0.059], ["Br", "2a", 0.422, 0, 0.7424], ["Br", "2a", 0.6305, 0, 0.1557], ["Br", "2a", 0.8604, 0, 0.3912]], "relaxed_in": "r²SCAN+rVV10", "starting_structure": "a calculated one from the Alexandria database"}, "ground_state": {"method": "r²SCAN+rVV10", "program": "our DFT code", "energy_above_hull_meV_per_atom": 23, "magnetic_order": "none"}, "notes_on_the_results": {"notes": ["Part of Pb 6p lies far down, among the s bands, which pull its lower mark down to −13.6 eV, and can pull its centre too, which comes out at −3.74 eV, so neither is given as a value."]}, "run_times": {"this_property": ["Our DFT code, r²SCAN+rVV10 single point with density of states (11 atoms, 7×7×7 k-mesh, 14×14×14 k-mesh for the density of states): 4.0 min on 16 vCPUs (Intel Xeon)."]}}